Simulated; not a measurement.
{"formula": "YAu2", "space_group": "Cmcm", "property": "Bader charges", "method": {"name": "r²SCAN, with Bader's analysis of the density", "program": "our DFT code", "known_error": "In our tests on over 100 crystals, our DFT code's and VASP's mean charges of an element differed by 0.01 e in the median, and by about 0.3 e at most, in perchlorates, where our DFT code's match a calculation with all the electrons."}, "notes": ["Sites are numbered by element in the order of the structure's list, and are given only where an element's atoms differ by 0.05 e or more.", "A Bader charge is not an oxidation state: in a salt it's usually smaller, and in an alloy it also counts how the atoms share the space.", "Our own script averages the atoms' charges, and gives any maximum of the density on a bond between two like atoms of a non-metal or metalloid to those atoms.", "Electrons between the atoms, as in an electride, count as an atom's unless the density has a maximum there.", "The values leave out spin–orbit coupling."], "caution": "The crystal's structure or ground state is in some doubt; see the notes after the results.", "values": {"mean_charges_e": {"Y": 1.84, "Au": -0.92}, "charges_of_unlike_sites_e": {"Au1": -0.7, "Au2": -1.14}, "mean_basin_volumes_Å3": {"Y": 14.8, "Au": 24.5}}, "structure": {"cell": {"a": 4.557, "b": 9.529, "c": 5.874}, "sites": [["Y", "4c", 0, 0.3091, 0.25], ["Au", "4a", 0, 0, 0], ["Au", "4c", 0, 0.6206, 0.25]], "relaxed_in": "r²SCAN", "starting_structure": "a calculated one from the Alexandria database"}, "ground_state": {"method": "r²SCAN", "program": "our DFT code", "energy_above_hull_meV_per_atom": 77, "magnetic_order": "none"}, "notes_on_the_results": {"notes": ["The remaining notes are on the crystal's structure and ground state.", "The crystal lies 77 meV per atom above another structure of this formula, one from the Materials Project in space group I4/mmm."]}, "run_times": {"this_property": ["Our DFT code, r²SCAN single point with Bader charges (6 atoms, 756 k-points): 38 s on 4 vCPUs (Intel Xeon)."]}}